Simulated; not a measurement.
{"formula": "Hf2MoCo", "space_group": "P4/mmm", "property": "electric field gradients and quadrupole couplings", "method": {"name": "r²SCAN", "program": "dft", "known_error": "In our tests on 74 crystals, none a known magnet or with a U, 83 quadrupole couplings lay typically 10% from the measured ones, but small ones can be far off, and in four salts with nearly degenerate d orbitals Fe's Mössbauer splittings were mostly 1.6 to 3 times too large."}, "notes": ["The gradients are for atoms at rest. Vzz is the tensor's principal value of largest size. A coupling is the size of eQVzz/h, for the isotope's tabulated quadrupole moment Q (Stone, IAEA, INDC(NDS)-0833, 2021).", "Spin–orbit coupling is left out, which can move the gradients at and beside Hf. In our tests it moved some heavy elements' by next to nothing, and Bi's in Bi₂Se₃ by over half.", "The gradients are those of the magnetic state, whose order, uneven filling of the orbitals or slight distortion can give a site a gradient or an asymmetry that the structure's symmetry forbids. Where it makes a site's atoms differ, the largest is given. An NQR line leaves out the hyperfine field of that order, which would split it.", "The remaining notes are on the crystal's structure and ground state.", "r²SCAN puts the magnetic metals Cr, Fe and Co too low in energy beside many of their compounds, so one that has been made can seem unstable, most of all where that element is among its competing phases.", "r²SCAN can give a metal moments that are too large, or that the real one lacks, and can choose the wrong order."], "caution": "Some of these results are doubtful; see the notes after them.", "structure": {"cell": {"a": 3.245, "c": 6.473}, "sites": [["Hf", "2g", 0, 0, 0.2558], ["Mo", "1c", 0.5, 0.5, 0], ["Co", "1d", 0.5, 0.5, 0.5]], "relaxed_in": "r²SCAN", "starting_structure": "a calculated one from the Alexandria database"}, "values": {"sites": {"Hf": {"Vzz_1e21_V_per_m2": 4.85, "asymmetry": 0.0, "isotope": "177Hf", "quadrupole_coupling_size_MHz": 395, "highest_NQR_line_MHz": 84.6}, "Mo": {"Vzz_1e21_V_per_m2": 5.83, "asymmetry": 0.0, "isotope": "95Mo", "quadrupole_coupling_size_MHz": 3.1, "highest_NQR_line_MHz": 0.931}, "Co": {"Vzz_1e21_V_per_m2": -3.66, "asymmetry": 0.0, "Vzz_axis": "along c", "isotope": "59Co", "quadrupole_coupling_size_MHz": 37.2, "highest_NQR_line_MHz": 7.97}}}, "ground_state": {"method": "r²SCAN", "program": "dft", "energy_above_hull_meV_per_atom": 89, "magnetic_order": "antiferromagnetic"}, "notes_on_the_results": {"notes": ["By Löwdin's projections, Co's d orbitals hold 7.80 electrons, and dxy + dx²−y² − (dxz + dyz)/2 − dz² is −0.02, with z along the axis of Vzz. These counts move charge from anions to cations, so they compare only between sites with like neighbours, and to about 0.03 electron. A positive imbalance makes Vzz more positive, but uneven p orbitals, which aren't counted, often outweigh it.", "At Hf and Mo, a coarser mesh of k-points may change the gradient by up to a quarter, or by 0.04 × 10²¹ V/m² where it is small."]}, "run_times": {"this_property": ["r²SCAN single point with electric field gradients, 2 runs (8 atoms, spin-polarised): 34 s (2,888 k-points) and 62 s (1,350 k-points) on 16 vCPUs.", "r²SCAN single point (8 atoms, 1,536 k-points, spin-polarised): 67 s on 16 vCPUs (Intel Xeon).", "Together these used 43 vCPU-minutes."]}}